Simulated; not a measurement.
{"material": "Al0.67Sc0.33N with Y on 16.7% of the cation sites, as a (0001) film at +2% biaxial strain", "series": ["Wurtzites with 8 Y on cation sites, in a cell of 48 formula units, as a film at +2% strain: the host changes", "Al0.67Sc0.33N with 8 X on cation sites, in a cell of 48 formula units, as a film at +2% strain: the element X changes", "Al0.67Sc0.33N with n Y on cation sites, in a cell of 48 formula units, as a film at +2% strain: the number n changes", "Al0.67Sc0.33N with 8 Y on cation sites, in a cell of 48 formula units, as a film: the strain changes"], "method": "Plane-wave PAW DFT in our DFT code, with static nuclei, in a neutral periodic cell of 48 formula units, Al24Sc16Y8N48. Structures were searched with the learned potential PET-MAD, which also proposed the steps, and relaxed on r²SCAN+rVV10's forces at the k-point (¼, ¼, ¼). Values in r²SCAN, PBEsol and LDA are each relaxed again in that functional, on its own lattice, and HSE06's are single points on the r²SCAN+rVV10 structures. Energies, gaps and charges are taken on four k-points that include Γ, after a search for lower electronic states, which also tries spin in the main method, and in the others if the gap is narrow. A gap is between the last filled and the first empty level there, a defect's included. The smooth cutoff is centred at 570 eV, or 510 eV in HSE06. The film is a bulk cell with no surfaces, whose plane is held at this strain from the same composition's stress-free wurtzite phase (positive is tensile). Its height is free. The cations are in one fixed quasi-random arrangement. Coordinations are Hoppe's effective ones, with their weighted bond lengths. The layered structure is the wurtzite's own cell, relaxed with each column's mean buckling held at zero, so it needn't be a minimum. Two cells' levels are lined up by the mean electrostatic potential at their N atoms. There is no vibrational, surface or interface energy.", "known_errors": ["The checks against measurements give mean differences, for r²SCAN+rVV10 unless another method is named. Our marks were set beforehand. A value's is in brackets, and changes between compositions or stresses have to be within 50% of their size, with 80% going the right way.", "The lattice constant a, against AlScN and GaScN films: 0.8% off on 13 values (mark 1%); the changes are 31% off; 9 of 9 go the right way. This met our marks.", "The ratio c/a, against AlScN, AlBN, GaScN and ZnMgO films: 0.9% off on 20 values (mark 1.5%); the changes are 33% off; 12 of 12 go the right way. This met our marks.", "The HSE06 gap, against AlScN, AlBN, AlYN and ZnMgO films: 12% off on 13 values (mark 10%); the changes are 39% off; 7 of 8 go the right way. This missed our marks.", "The dopant's share past which rock salt is lower than wurtzite, against where it first appears in films: 33% off on 4 values (mark 25%). This missed our marks. It's 49% against 35 to 40% in AlScN, 37% against 58% in ZnMgO, and 19% against 30% in AlCrN.", "Other dopants weren't checked, nor the effects of vacancies or strain.", "VASP's r²SCAN+rVV10 differs by 1% on 7 energies (of 339 meV per formula unit on average).", "In undoped crystals, on 33 energies (of 350 meV per formula unit on average), the differences from the RPA are 3% for r²SCAN+rVV10, 5% for r²SCAN, 9% for PBEsol, 6% for LDA and 4% for HSE06.", "A doped cell's stress-free phases are searched twice, the second time harder. So a lower form may remain.", "Another quasi-random arrangement of the dopants changed 36 energies between phases by 5% on average, and 27 meV per formula unit at most."], "energy_over_the_wurtzite_phase_meV_per_formula_unit": {"layered hexagonal (held flat)": {"r²SCAN+rVV10": 95.6, "r²SCAN": 106.5, "PBEsol": 62.1, "LDA": 55.8, "HSE06": 93.4, "methods_agree_on_the_sign": "yes"}}, "lowest_of_these": {"r²SCAN+rVV10": "wurtzite", "r²SCAN": "wurtzite", "PBEsol": "wurtzite", "LDA": "wurtzite", "HSE06": "wurtzite"}, "changes": {"from": "Al0.67Sc0.33N with Y on 16.7% of the cation sites, as a (0001) film at 0% biaxial strain", "the layered hexagonal (held flat) phase's energy over the wurtzite phase's, in meV per formula unit": {"r²SCAN+rVV10": -79.3, "r²SCAN": -81.3, "PBEsol": -70.1, "LDA": -68.1, "HSE06": -78.9, "methods_agree_on_the_sign": "yes"}, "the wurtzite phase's gap, in eV": {"r²SCAN+rVV10": -0.52, "r²SCAN": -0.45, "PBEsol": -0.66, "LDA": -0.7, "HSE06": -0.59, "methods_agree_on_the_sign": "yes"}, "the wurtzite phase's last filled and first empty levels, in eV": {"HSE06": [0.36, -0.23]}}, "phases": {"wurtzite": {"search": "PET-MAD relaxed 17 starts, of which 17 kept this phase, and r²SCAN+rVV10 refined 1.", "r²SCAN+rVV10": {"a_A": 3.472, "c_A": 4.848, "c_over_a": 1.396, "mean_u": 0.4253, "least_and_most_buckling_of_a_column_A": [0.11, 0.55], "volume_per_cation_site_A3": 25.31, "by_element": {"Al": {"coordination": 3.9, "bond_A": 1.933, "bader_charge_e": 2.48}, "Sc": {"coordination": 4.2, "bond_A": 2.126, "bader_charge_e": 1.89}, "Y": {"coordination": 4.4, "bond_A": 2.26, "bader_charge_e": 1.97}, "N": {"coordination": 3.7, "bond_A": 2.014, "bader_charge_e": -2.2}}, "mean_stress_in_the_plane_GPa": 3.8}, "r²SCAN": {"a_A": 3.472, "c_A": 4.883}, "PBEsol": {"a_A": 3.481, "c_A": 4.775}, "LDA": {"a_A": 3.46, "c_A": 4.704}, "gap_eV": {"r²SCAN+rVV10": 2.6, "r²SCAN": 2.72, "PBEsol": 1.98, "LDA": 1.83, "HSE06": 3.38}}, "layered hexagonal (held flat)": {"r²SCAN+rVV10": {"a_A": 3.472, "c_A": 4.554, "c_over_a": 1.312, "mean_u": 0.5, "least_and_most_buckling_of_a_column_A": [0.0, 0.0], "volume_per_cation_site_A3": 23.77, "by_element": {"Al": {"coordination": 3.8, "bond_A": 1.938, "bader_charge_e": 2.49}, "Sc": {"coordination": 4.6, "bond_A": 2.115, "bader_charge_e": 1.87}, "Y": {"coordination": 4.7, "bond_A": 2.234, "bader_charge_e": 1.95}, "N": {"coordination": 3.9, "bond_A": 2.024, "bader_charge_e": -2.2}}, "mean_stress_in_the_plane_GPa": -7.1}, "r²SCAN": {"a_A": 3.472, "c_A": 4.573}, "PBEsol": {"a_A": 3.481, "c_A": 4.518}, "LDA": {"a_A": 3.46, "c_A": 4.469}, "gap_eV": {"r²SCAN+rVV10": 1.34, "r²SCAN": 1.38, "PBEsol": 0.94, "LDA": 0.88, "HSE06": 2.05}, "last_filled_and_first_empty_levels'_shifts_from_the_wurtzite_phase_eV": {"HSE06": [0.82, -0.51]}}}, "r²SCAN+rVV10_structure_of_the_wurtzite_phase": {"cell_A": [[10.416, 0.0, 0.0], [0.0, 12.028, 0.0], [0.0, 0.0, 9.696]], "fractional_positions": {"Al": "0.0014 0.0090 0.0084; 0.1661 0.2389 0.0146; 0.9893 0.1532 0.2517; 0.9942 0.0061 0.5072; 0.9971 0.1544 0.7602; 0.1596 0.9302 0.2579; 0.0040 0.5064 0.5118; 0.0010 0.6797 0.7680; 0.1577 0.9250 0.7567; 0.3469 0.1632 0.2602; 0.5066 0.4039 0.2698; 0.5158 0.2471 0.5070; 0.3412 0.4949 0.0218; 0.4964 0.7547 0.0103; 0.5005 0.9200 0.2538; 0.4922 0.7525 0.5028; 0.4923 0.9164 0.7620; 0.8407 0.2381 0.0086; 0.6671 0.1694 0.2487; 0.8314 0.2366 0.5027; 0.6747 0.1581 0.7637; 0.8353 0.9298 0.2526; 0.6655 0.4944 0.5001; 0.8429 0.9276 0.7659", "Sc": "0.1689 0.4090 0.2340; 0.0021 0.4925 0.9915; 0.1697 0.7641 0.9881; 0.1633 0.7603 0.5029; 0.3262 0.0012 0.0026; 0.4957 0.2492 0.9916; 0.3353 0.9929 0.4883; 0.3312 0.1586 0.7393; 0.4976 0.4097 0.7269; 0.3364 0.6786 0.2379; 0.3371 0.5070 0.4768; 0.3326 0.6718 0.7492; 0.6655 0.0019 0.9931; 0.8343 0.4015 0.2540; 0.8300 0.7670 0.9945; 0.6556 0.6692 0.2444", "Y": "0.1593 0.2400 0.4785; 0.1756 0.4140 0.7473; 0.0020 0.6704 0.2325; 0.6653 0.0094 0.4967; 0.8401 0.3991 0.7317; 0.6612 0.4920 0.9953; 0.8343 0.7559 0.4945; 0.6607 0.6750 0.7421", "N": "0.9994 0.0010 0.2017; 0.1671 0.2274 0.2192; 0.9742 0.1546 0.4441; 0.1552 0.4262 0.4660; 0.9990 0.0007 0.7049; 0.1490 0.2313 0.7082; 0.0028 0.1659 0.9596; 0.1824 0.4055 0.9929; 0.9974 0.4882 0.2025; 0.1754 0.7783 0.2075; 0.0088 0.6570 0.4637; 0.1488 0.9332 0.4536; 0.0039 0.5250 0.7207; 0.1557 0.7638 0.7305; 0.9993 0.6713 0.9726; 0.1507 0.9339 0.9516; 0.3351 0.0043 0.2261; 0.5009 0.2482 0.2101; 0.3632 0.1665 0.4616; 0.5126 0.4047 0.4699; 0.3290 0.9870 0.7145; 0.5194 0.2325 0.7078; 0.3209 0.1689 0.9571; 0.4762 0.4147 0.9456; 0.3529 0.4924 0.2252; 0.4985 0.7687 0.2035; 0.3359 0.6815 0.4595; 0.4987 0.9012 0.4470; 0.3427 0.5101 0.6893; 0.4869 0.7700 0.6983; 0.3430 0.6580 0.9789; 0.4908 0.9062 0.9568; 0.6620 0.0065 0.2203; 0.8346 0.2288 0.2018; 0.6706 0.1902 0.4417; 0.8411 0.4130 0.4799; 0.6644 0.9950 0.7370; 0.8344 0.2121 0.6969; 0.6793 0.1725 0.9573; 0.8426 0.3923 0.9679; 0.6584 0.4867 0.2286; 0.8198 0.7716 0.2208; 0.6447 0.6562 0.4722; 0.8490 0.9317 0.4469; 0.6643 0.4940 0.7083; 0.8502 0.7693 0.7368; 0.6544 0.6795 0.9798; 0.8471 0.9371 0.9606"}}, "run_times": ["one phase's search with PET-MAD, and its r²SCAN+rVV10 relaxations in our DFT code, 2 runs (96 atoms): 206 to 239 s each on 8 vCPUs (AMD EPYC).", "one phase's r²SCAN+rVV10 relaxations in our DFT code as a clamped film, with starts and steps from PET-MAD (96 atoms): 239 s on 8 vCPUs (Intel Xeon).", "one route's r²SCAN+rVV10 relaxations and elastic bands in our DFT code, with starts and steps from PET-MAD (96 atoms): 710 s on 8 vCPUs (AMD EPYC 9755).", "r²SCAN+rVV10 single points in our DFT code, with a search for lower electronic states and Bader charges (96 atoms): 525 s on 8 vCPUs (AMD EPYC 9755).", "the phases, bands and saddle relaxed again in r²SCAN, in our DFT code, with steps from PET-MAD (96 atoms): 749 s on 8 vCPUs (AMD EPYC 9755).", "r²SCAN single points in our DFT code, with a search for lower electronic states (96 atoms): 336 s on 8 vCPUs (AMD EPYC 9755).", "the phases, bands and saddle relaxed again in PBEsol, in our DFT code, with steps from PET-MAD (96 atoms): 553 s on 8 vCPUs (AMD EPYC 9755).", "PBEsol single points in our DFT code, with a search for lower electronic states (96 atoms): 77 s on 8 vCPUs (AMD EPYC 9755).", "the phases, bands and saddle relaxed again in LDA, in our DFT code, with steps from PET-MAD (96 atoms): 567 s on 8 vCPUs (AMD EPYC 9755).", "LDA single points in our DFT code, with a search for lower electronic states (96 atoms): 63 s on 8 vCPUs (AMD EPYC 9755).", "HSE06 single points in our DFT code, with a search for lower electronic states (96 atoms): 67 s on one H100."]}